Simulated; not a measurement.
{"formula": "TbHo3S6", "space_group": "P2_1/m", "property": "point defect", "of": {"defect": "N on S's site", "site": ["S", "2e", 0.3973, 0.25, 0.5623]}, "method": {"name": "HSE06 supercell at one k-point, with the atoms held where r²SCAN left them after a search in PBEsol, and corrected for its size", "program": "VASP 6.6.1, with our DFT code for the band gap and the permittivities, and pydefect 0.10.1 for the correction", "known_error": "Only two deep acceptors' levels were checked, which were 0.06 and 0.13 eV deeper than measured; it binds localised holes less deeply than our study in r²SCAN, by up to 2 eV in the widest gaps."}, "notes": ["Only the nearest neighbours are listed, so longer bonds may be left out.", "The remaining notes are on the crystal's structure and ground state.", "Tb and Ho are calculated as trivalent, with their 4f electrons held in the core, so those moments and levels are left out. Their PAW files are pslibrary's, regenerated with an added f projector that was set by agreement with VASP.", "The gap in r²SCAN is typically 20 to 30% too narrow, by our tests."], "structure": {"cell": {"a": 10.966, "b": 3.925, "c": 11.233, "beta": 108.77}, "sites": [["Tb", "2e", 0.0452, 0.25, 0.1913], ["Ho", "2e", 0.1611, 0.25, 0.5843], ["Ho", "2e", 0.4343, 0.25, 0.3317], ["Ho", "2e", 0.682, 0.25, 0.0032], ["S", "2e", 0.1122, 0.25, 0.9626], ["S", "2e", 0.3973, 0.25, 0.5623], ["S", "2e", 0.4774, 0.25, 0.1127], ["S", "2e", 0.7433, 0.25, 0.7757], ["S", "2e", 0.8077, 0.25, 0.2509], ["S", "2e", 0.9184, 0.25, 0.5975]], "relaxed_in": "r²SCAN", "starting_structure": "a calculated one from the Alexandria database"}, "values": {"host_band_gap_eV": 1.9, "stable_charges": [0, -1], "further_charges_may_be_stable": true, "transition_levels": [{"charges": "0/-1", "above_valence_band_eV": 0.14, "below_conduction_band_eV": 1.75}]}, "ground_state": {"method": "r²SCAN", "program": "our DFT code", "energy_above_hull_meV_per_atom": 3, "magnetic_order_without_4f_moments": "none"}, "notes_on_the_results": {"notes": ["Charges from +1 to −1 were calculated, in a supercell of 60 atoms whose images lie 11.0 Å apart. There, at one mean-value k-point, away from Γ, VASP relaxed twelve defect structures with PBEsol, and then, with r²SCAN, the best at each charge that the defect held. A relaxation stops, often at its first step in the second functional, once it is predicted to gain under 4 meV more in the first or 8 meV in the second, and that gain is counted. One that runs out of steps may have up to 50 meV left. The size correction (after Kumagai and Oba) uses a static permittivity of 14.6 to 17.7 by axis. Of three sites it is on the one that is lowest at a charge of −1, by 0.16 and 0.82 eV in PBEsol. Its other charges were started only there, and on another site its levels may differ. Of the six sites that S has, only three were calculated.", "VASP then ran HSE06 on two of the defect's structures and on the perfect cell, with the atoms held. Those are the states that were stable in r²SCAN or might become so, and the hybrid hasn't tested any other charge. The valence-band top is the perfect cell's highest level, moved by r²SCAN's step from its k-point to the true top, and the gap of 1.9 eV is HSE06's by our DFT code. The 4f electrons of Tb and Ho are held in the core, so any band edge, level or trapping that they would bring is left out.", "As the Fermi level rises through the gap, the defect's charge goes from 0 to −1. (0/−1) lies 0.14 eV above the valence-band top and 1.75 eV below the conduction-band bottom. No positive state was found to be stable in the gap (but no starting structure put a second hole into the first one's distortion).", "Counting from the valence-band top, the study from r²SCAN's energies, in the same gap, has (0/−1) at 0.29 eV. That study's energy at a charge of 0 isn't plain r²SCAN's, whose self-interaction tends to spread a carrier. The trapped hole's energy is taken from its orbital, as calculated in the same structure without that carrier.", "At a charge of −1, it has 4 Ho at 2.28 to 2.34 Å, where S had 4 Ho at 2.68 to 2.75 Å. At a charge of 0, with one unpaired electron and 71% of the atoms' spin on two S, it has 4 Ho at 2.23 to 2.35 Å, where S had 4 Ho at 2.68 to 2.75 Å."]}, "run_times": {"this_property": ["Our DFT code, r²SCAN single point (20 atoms, 24 k-points): 16 s on 4 vCPUs (Intel Xeon).", "Our DFT code, HSE06 single point (20 atoms, 48 k-points): 2.0 min on 32 vCPUs (Intel Xeon).", "Our DFT code, r²SCAN single point with band energies (20 atoms, 48 k-points, bands at 4 k-points): 31 s on 4 vCPUs (Intel Xeon).", "Our DFT code, r²SCAN DFPT Γ-point phonons, permittivity and Born charges with their ground state (20 atoms, 48 k-points, 336-point k-mesh for the field's response in a reduced basis): 26 min on 16 vCPUs (Intel Xeon).", "pydefect, finite-size charge corrections, 20 runs: 2 to 4 s each on 4 vCPUs (AMD EPYC), summing to 46 s.", "Its runs, timed or not, include those on the perfect crystal, and the semilocal search for the defect's structures."]}}